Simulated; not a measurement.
{"formula": "HgCd2Se2S", "space_group": "Cmc2_1", "property": "point defect", "of": {"defect": "La on Hg's site"}, "method": {"name": "r²SCAN+rVV10 supercell at one k-point, searched from several starting structures in PBEsol, corrected for its size, and set against HSE06's band edges", "program": "VASP 6.6.1, with our DFT code for the band edges and the permittivity, and pydefect 0.10.1 for the correction", "known_error": "Twenty donors' levels were 0.15 eV from measured ones on average, but the seven deeper than 0.1 eV were 0.4 off and the worst 1.4; formation energies were 0.5 eV off for Schottky and Frenkel pairs, nearly all in halides, and a like calculation of neutral oxygen vacancies was 0.8 eV off."}, "notes": ["Charges from +1 to −1 were calculated, in a supercell of 48 atoms whose images lie 10.2 Å apart. There, at one mean-value k-point, away from Γ, VASP relaxed eleven defect structures with PBEsol, and then, with r²SCAN+rVV10, the best at each charge that the defect held. A relaxation stops, often at its first step in the second functional, once it is predicted to gain under 4 meV more in the first or 8 meV in the second, and that gain is counted. One that runs out of steps may have up to 50 meV left. The size correction (after Kumagai and Oba) uses a static permittivity of 11.9 to 12.7 by axis.", "Only the nearest neighbours are listed, so longer bonds may be left out.", "The remaining notes are on the crystal's structure and ground state.", "Without spin–orbit coupling, a narrow gap in r²SCAN+rVV10 of a compound of Sb, Te, Hg or Tl can be too wide as well as too narrow."], "caution": "Some of these results are doubtful; see the notes after them.", "values": {"host_band_gap_eV": 1.2, "stable_charges": [1, 0], "transition_levels": [{"charges": "+1/0", "above_valence_band_eV": 1.19, "below_conduction_band_eV": 0.01, "kind": "shallow donor"}], "formation_energy_with_fermi_level_at_valence_band_top_eV": {"+1": 0.28, "0": 1.47}, "formation_energy_with_fermi_level_in_mid_gap_eV": 0.88, "growth_for_these_energies": {"favours_the_defect": "most", "chemical_potentials_from_elements_at_0_K_eV": {"La": -5.41, "Hg": 0.0}, "in_equilibrium_with": ["the phases into which the crystal would decompose, in its place", "elemental Hg", "solid CdS from the Materials Project", "solid CdSe from the Materials Project", "solid HgSe from the Materials Project", "solid La₂S₃ from the Materials Project"]}}, "structure": {"cell": {"a": 12.792, "b": 7.381, "c": 6.971}, "sites": [["Hg", "4a", 0, 0.1589, 0], ["Cd", "8b", 0.162, 0.328, 0.4823], ["Se", "8b", 0.166, 0.3331, 0.8616], ["S", "4a", 0, 0.1644, 0.3664]], "relaxed_in": "r²SCAN+rVV10", "starting_structure": "a calculated one from the Alexandria database"}, "ground_state": {"method": "r²SCAN+rVV10", "program": "our DFT code", "energy_above_hull_meV_per_atom": 29, "magnetic_order": "none"}, "notes_on_the_results": {"notes": ["Aligned by the mean electrostatic potential, HSE06's valence-band top lies 0.29 eV below r²SCAN+rVV10's, and its conduction-band bottom 0.26 eV above r²SCAN+rVV10's, whose gap is 0.64 eV with the supercell's settings. These values leave out spin–orbit coupling, which narrows the ground state's gap by 0.07 eV. Unless it is said below, a deep level stays put while those edges move, so its depth changes by that edge's shift.", "The level (+1/0) is shallow: no deeper state of its electron was found by a search that began in PBEsol, and a hydrogen-like model with a calculated band mass of 0.094 free-electron masses binds it by under 0.01 eV.", "At a charge of +1, it has 2 S at 2.76 Å and 2 Se at 2.89 Å, where Hg had 2 S at 2.56 Å and 2 Se at 2.66 Å.", "These energies put the crystal 29 meV per atom above its competing phases of other formulas, which is within the functional's error, so it is taken as level with them, which narrows the chemical potentials' range or fixes them.", "Where La has a partly filled d or f shell, its levels are less sure, since r²SCAN misplaces such a shell. At a charge of −1 the extra electrons spread widely from each of the search's usual starting structures that settled in PBEsol, whose conduction band lies too low. So four distorted starting structures were relaxed again at a k-point where that band lies 0.87 eV higher. The lowest structure that kept those electrons localised was relaxed in r²SCAN+rVV10 at the usual k-point, and kept them there too.", "With the Fermi level at the valence-band top, the formation energy is 3.72 eV at a charge of −1. By these runs that charge is never stable, and in a larger cell the defect may not keep it."]}, "run_times": {"this_property": ["Our DFT code, r²SCAN single point, 2 runs (12 atoms): 11 s (36 k-points) and 65 s (120 k-points) on 4 vCPUs.", "Our DFT code, r²SCAN single point with band energies (12 atoms, 72 k-points, bands at 84 k-points): 24 s on 16 vCPUs (AMD EPYC).", "Our DFT code, r²SCAN single point with band energies, 2 runs (12 atoms, bands at 4 k-points): 29 s (64 k-points) and 42 s (72 k-points) on 4 vCPUs.", "Our DFT code, HSE06 single point (12 atoms, 60 k-points): 2.4 min on 16 vCPUs (AMD EPYC).", "Our DFT code, r²SCAN DFPT Γ-point phonons, permittivity and Born charges with their ground state (12 atoms, 120 k-points, further k-points of its own for the field's response): 3.2 min on 16 vCPUs (AMD EPYC).", "pydefect, finite-size charge corrections, 11 runs: 2 s each on 4 vCPUs, summing to 22 s.", "Its runs, timed or not, include those on the perfect crystal, and any on an element, but not those behind its hull of competing phases."]}}